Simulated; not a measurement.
{"material": "amorphous Fe₈₀B₁₅Zr₅", "nominal_atomic_percent": {"B": 15.0, "Fe": 80.0, "Zr": 5.0}, "how_its_cells_were_made": "The learned potential PET-OMat-S 1.0 cooled 4 melts of about 100 atoms (starting temperature 2600 to 2700 K) at 71 to 73 K/ps, with its pressure corrected to DFT's, to 45% of their starting temperature, and then to 300 K in a few ps. VASP, in r²SCAN at one k-point, with collinear spin from a ferromagnetic start, then relaxed each glass's atoms and volume at 0 K. So fast a quench leaves more disorder than a real glass has, and the composition may really crystallise or unmix.", "cell": "Number 3 of 4. One cell's values scatter about the glass's.", "atoms_in_the_cell": {"B": 16, "Fe": 82, "Zr": 5}, "structure": {"method": "A learned potential's quench, relaxed in r²SCAN by VASP.", "cubic_cell_side_angstrom": 10.555, "positions_angstrom": {"B": [[6.22, 6.44, 9.2], [2.6, 5.47, 8.19], [8.55, 6.26, 2.87], [8.22, 1.81, 4.18], [1.68, 8.99, 6.33], [7.29, 10.01, 6.82], [9.22, 9.62, 3.36], [3.62, 7.74, 10.18], [4.36, 0.26, 8.69], [1.33, 1.03, 2.24], [10.44, 4.65, 6.32], [3.69, 3.84, 1.37], [3.44, 2.81, 6.57], [9.79, 7.57, 8.26], [6.77, 0.61, 1.36], [1.12, 1.49, 3.93]], "Fe": [[9.88, 8.61, 10.33], [5.23, 10.48, 0.07], [6.89, 1.44, 5.81], [9.75, 0.61, 9.32], [1.81, 8.44, 0.59], [9.35, 4.56, 1.2], [0.4, 3.02, 2.52], [10.14, 7.75, 3.84], [8.83, 9.46, 8.03], [10.35, 8.2, 6.36], [8.87, 0.06, 1.15], [0.45, 9.42, 2.24], [4.76, 1.54, 7.22], [8.93, 3.8, 3.77], [7.7, 8.12, 4.14], [5.86, 7.14, 5.5], [9.95, 1.87, 5.32], [1.24, 4.91, 0.98], [0.08, 5.4, 3.23], [0.89, 9.13, 8.55], [9.91, 6.09, 9.78], [7.5, 9.45, 10.12], [8.93, 5.47, 7.6], [10.38, 2.85, 7.43], [5.28, 8.69, 3.74], [10.38, 6.9, 1.43], [9.19, 5.98, 5.2], [3.73, 6.09, 1.17], [6.49, 5.55, 7.4], [1.88, 4.06, 6.99], [7.9, 7.29, 8.96], [8.49, 1.35, 7.49], [7.19, 4.54, 2.2], [4.89, 4.43, 2.92], [4.28, 6.17, 9.11], [8.73, 3.67, 9.34], [5.54, 10.05, 5.62], [5.3, 2.29, 1.5], [2.42, 4.74, 2.97], [3.11, 10.26, 6.98], [3.75, 8.27, 5.74], [7.92, 7.81, 6.56], [4.69, 2.09, 9.71], [6.65, 2.97, 8.07], [8.06, 2.33, 1.89], [10.17, 2.31, 0.41], [6.97, 5.32, 4.49], [7.83, 6.52, 0.64], [6.48, 9.1, 1.71], [5.57, 3.75, 5.87], [4.0, 8.6, 1.66], [8.7, 10.21, 5.37], [6.43, 0.45, 8.38], [5.05, 0.37, 2.78], [2.02, 1.64, 5.76], [1.92, 7.14, 2.65], [8.13, 3.58, 6.13], [4.09, 5.95, 6.63], [7.35, 1.68, 10.2], [0.42, 10.02, 4.75], [2.66, 7.67, 7.83], [4.39, 1.69, 4.9], [8.6, 8.3, 1.93], [0.66, 4.05, 9.37], [3.37, 4.12, 5.0], [9.81, 1.0, 3.1], [0.93, 3.64, 4.76], [3.08, 9.66, 9.64], [2.15, 2.54, 0.82], [3.02, 2.3, 3.05], [4.05, 6.55, 3.9], [3.11, 0.38, 1.24], [5.62, 7.57, 0.15], [0.65, 6.15, 7.67], [6.41, 2.75, 3.79], [4.3, 3.93, 7.99], [0.9, 0.16, 0.3], [7.36, 0.1, 3.35], [6.15, 6.71, 2.49], [1.85, 6.52, 9.86], [3.06, 4.22, 9.97], [0.27, 0.25, 6.99]], "Zr": [[5.95, 4.43, 10.48], [2.08, 1.64, 8.7], [5.41, 8.51, 8.09], [2.8, 9.99, 3.92], [1.62, 6.48, 5.28]]}}, "density": {"method": "The volume that VASP's r²SCAN gave after the learned potential's quench.", "known_error": "Against 31 measured amorphous metals it was 3% high on average, and its root-mean-square error in a change was 9%.", "g_per_cm3": 7.36}}